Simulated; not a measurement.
{"material": "ZrO2 with Mg on 9.38% of the cation sites and compensating vacancies on 4.69% of the O sites, stress-free", "series": ["Fluorite oxides with 3 Mg on cation sites and 3 anion vacancies, in a cell of 32 formula units, stress-free: the host changes", "ZrO2 with 3 X on cation sites and 3 anion vacancies, in a cell of 32 formula units, stress-free: the element X changes", "ZrO2 with n Mg on cation sites and n anion vacancies, in a cell of 32 formula units, stress-free: the number n changes"], "method": "Plane-wave PAW DFT in our DFT code, with static nuclei, in a neutral periodic cell of 32 formula units, Zr29Mg3O61. Structures were searched with the learned potential PET-MAD, which also proposed the steps, and relaxed on r²SCAN+rVV10's forces at the k-point (¼, ¼, ¼). Values in r²SCAN, PBEsol and LDA are each relaxed again in that functional, on its own lattice, and HSE06's are single points on the r²SCAN+rVV10 structures. Energies, gaps and charges are taken on four k-points that include Γ, after a search for lower electronic states, which also tries spin in the main method, and in the others if the gap is narrow. A gap is between the last filled and the first empty level there, a defect's included. The smooth cutoff is centred at 570 eV, or 510 eV in HSE06. The cell's edges are free and its angles held, but for the monoclinic phase's own. The polar phase's long axis is a, its polar and spacer layers alternate along b, and its polar axis is c. Space groups are those of the pure oxides. Each phase was tested for a plateau by relaxing its atoms further, towards 0.001 eV/Å, and then its cell if they moved, and any fall of over 0.5 meV per formula unit was kept. The cations are in one fixed quasi-random arrangement. Coordinations are Hoppe's effective ones, with their weighted bond lengths. PET-MAD tried each compensating vacancy or guest anion on each site in turn, separately in each stress-free phase. With several such vacancies that reaches only a few of their arrangements, so a phase's lowest one may lie several to tens of meV per formula unit under the one that is given. The search for the tetragonal phase leans against forms in which Hf and Zr lose their eighth bond, and of two searches for a sevenfold phase, one that keeps it whole is preferred to one that half collapses. Two cells' levels are lined up by the mean electrostatic potential at their O atoms. There is no vibrational, surface or interface energy.", "known_errors": ["The checks against measurements give mean differences, for r²SCAN+rVV10 unless another method is named. Our marks were set beforehand. A value's is in brackets, and changes between compositions or stresses have to be within 50% of their size, with 80% going the right way.", "The polar phase's lattice constants, against measured ones of HfO2 with Ce, Y or Zr and of ZrO2: 0.6% off on 16 values (mark 1%). This met our marks.", "The HSE06 gap, against a film of Hf0.5Zr0.5O2: 6% too high on 1 value (mark 10%). This met our marks.", "The tetragonal phase's energy over the monoclinic's at 0 K, against the heats of that change in hot HfO2 and ZrO2: 28% too high on 2 values (mark 30%); the change is 98% off. This missed our marks.", "Whether the dopants with which one lab found a high remanent polarisation (Y, La, Sr, Ba, Nd, Sm and Er) favour polar over monoclinic HfO2, at 6.25%, more than those with a low one (Al, Ga, In, Mg, Co and Ni): 42 of 42 pairs go the right way. This met our marks. The order within either group wasn't tested.", "Which way HfO2's phases move with more Y, Sr, Ba, Mg or Ce, against experiment: 5 of 6 go the right way. This met our marks. The wrong one is Mg's.", "Other dopants weren't checked, nor the effects of vacancies or strain.", "VASP's r²SCAN+rVV10 differs by 6% on 23 energies (of 36 meV per formula unit on average).", "In undoped crystals, on 33 energies (of 47 meV per formula unit on average), the differences from the RPA are 6% for r²SCAN+rVV10, 33% for r²SCAN, 13% for PBEsol, 35% for LDA and 50% for HSE06.", "A doped cell's stress-free phases are searched twice, the second time harder. So a lower form may remain.", "Another quasi-random arrangement of the dopants changed 84 energies between phases by 24% on average, and 28 meV per formula unit at most."], "doubts": ["Some of these results are doubtful; see the notes after them."], "energy_over_the_polar_phase_meV_per_formula_unit": {"monoclinic (P2₁/c)": {"r²SCAN+rVV10": -27.1, "r²SCAN": -42.7, "PBEsol": -44.0, "LDA": -29.1, "HSE06": -56.6, "methods_agree_on_the_sign": "yes"}, "antipolar orthorhombic (Pbca)": {"r²SCAN+rVV10": -15.5, "r²SCAN": -13.9, "PBEsol": -16.4, "LDA": -18.7, "HSE06": -14.2, "methods_agree_on_the_sign": "yes"}, "tetragonal (P4₂/nmc)": {"r²SCAN+rVV10": -42.8, "r²SCAN": -35.3, "PBEsol": -41.0, "LDA": -58.5, "HSE06": -35.6, "methods_agree_on_the_sign": "yes"}}, "lowest_of_these": {"r²SCAN+rVV10": "tetragonal", "r²SCAN": "monoclinic", "PBEsol": "monoclinic", "LDA": "tetragonal", "HSE06": "monoclinic"}, "r²SCAN+rVV10_over_the_polar_phase_in_two_other_quasi_random_arrangements_searched_once_meV_per_formula_unit": [{"monoclinic": -21.0, "antipolar": -20.8, "tetragonal": -38.6}, {"monoclinic": -53.1, "antipolar": -19.9, "tetragonal": -54.6}], "changes": {"from": "ZrO2, stress-free", "the monoclinic (P2₁/c) phase's energy over the polar phase's, in meV per formula unit": {"r²SCAN+rVV10": 7.1, "r²SCAN": 7.7, "PBEsol": 8.7, "LDA": 10.4, "HSE06": 6.1, "methods_agree_on_the_sign": "yes"}, "the antipolar orthorhombic (Pbca) phase's energy over the polar phase's, in meV per formula unit": {"r²SCAN+rVV10": -1.7, "r²SCAN": -3.9, "PBEsol": -5.2, "LDA": -5.5, "HSE06": -6.8, "methods_agree_on_the_sign": "too close to tell"}, "the tetragonal (P4₂/nmc) phase's energy over the polar phase's, in meV per formula unit": {"r²SCAN+rVV10": -69.6, "r²SCAN": -65.7, "PBEsol": -67.0, "LDA": -68.6, "HSE06": -67.3, "methods_agree_on_the_sign": "yes"}, "the polar phase's gap, in eV": {"r²SCAN+rVV10": -0.4, "r²SCAN": -0.37, "PBEsol": -0.33, "LDA": -0.38, "HSE06": -0.42, "methods_agree_on_the_sign": "yes"}, "the polar phase's last filled and first empty levels, in eV": {"HSE06": [0.16, -0.25]}}, "phases": {"polar orthorhombic (Pca2₁)": {"search": "PET-MAD relaxed 483 starts, of which 150 kept this phase, and r²SCAN+rVV10 refined 16.", "r²SCAN+rVV10": {"a_b_c_A": [5.209, 5.08, 5.084], "volume_per_cation_site_A3": 33.63, "by_element": {"Mg": {"coordination": 5.2, "bond_A": 2.082, "bader_charge_e": 1.76}, "Zr": {"coordination": 6.5, "bond_A": 2.136, "bader_charge_e": 2.68}, "O": {"coordination": 3.4, "bond_A": 2.133, "bader_charge_e": -1.36}}, "mean_anion_shifts_from_fluorite_A": {"tetragonal_along_a": 0.298, "polar_along_c": 0.222, "antipolar_along_c": 0.22}, "rms_shift_from_the_pure_phase_A": 0.21}, "r²SCAN": {"a_b_c_A": [5.228, 5.09, 5.098]}, "PBEsol": {"a_b_c_A": [5.2, 5.07, 5.075]}, "LDA": {"a_b_c_A": [5.148, 5.035, 5.034]}, "gap_eV": {"r²SCAN+rVV10": 4.0, "r²SCAN": 4.03, "PBEsol": 3.54, "LDA": 3.52, "HSE06": 5.1}, "lowest_sites_found": [{"what": "anion vacancy", "bonded_sites": ["Mg", "Zr", "Zr"], "nearest_dopant_A": 2.2, "nearest_vacancy_A": 3.0}, {"what": "anion vacancy", "bonded_sites": ["Mg", "Mg", "Zr", "Zr"], "nearest_dopant_A": 2.1, "nearest_vacancy_A": 4.8}, {"what": "anion vacancy", "bonded_sites": ["Mg", "Zr", "Zr"], "nearest_dopant_A": 2.0, "nearest_vacancy_A": 3.0}]}, "monoclinic (P2₁/c)": {"search": "PET-MAD relaxed 211 starts, of which 209 kept this phase, and r²SCAN+rVV10 refined 10.", "r²SCAN+rVV10": {"a_b_c_A": [5.296, 5.146, 5.18], "angles_deg": [90.0, 90.0, 99.2], "volume_per_cation_site_A3": 34.84, "by_element": {"Mg": {"coordination": 5.5, "bond_A": 2.093, "bader_charge_e": 1.77}, "Zr": {"coordination": 6.5, "bond_A": 2.131, "bader_charge_e": 2.67}, "O": {"coordination": 3.4, "bond_A": 2.13, "bader_charge_e": -1.36}}}, "r²SCAN": {"a_b_c_A": [5.316, 5.162, 5.188], "angles_deg": [90.0, 90.0, 99.3]}, "PBEsol": {"a_b_c_A": [5.29, 5.141, 5.173], "angles_deg": [90.0, 90.0, 99.6]}, "LDA": {"a_b_c_A": [5.244, 5.1, 5.135], "angles_deg": [90.0, 90.0, 99.5]}, "gap_eV": {"r²SCAN+rVV10": 3.96, "r²SCAN": 4.01, "PBEsol": 3.55, "LDA": 3.51, "HSE06": 5.08}, "last_filled_and_first_empty_levels'_shifts_from_the_polar_phase_eV": {"HSE06": [-0.12, -0.15]}, "lowest_sites_found": [{"what": "anion vacancy", "bonded_sites": ["Mg", "Zr", "Zr"], "nearest_dopant_A": 2.1, "nearest_vacancy_A": 2.8}, {"what": "anion vacancy", "bonded_sites": ["Mg", "Zr", "Zr"], "nearest_dopant_A": 2.0, "nearest_vacancy_A": 2.8}, {"what": "anion vacancy", "bonded_sites": ["Mg", "Zr", "Zr"], "nearest_dopant_A": 2.1, "nearest_vacancy_A": 6.2}]}, "antipolar orthorhombic (Pbca)": {"search": "PET-MAD relaxed 243 starts, of which 221 kept this phase, and r²SCAN+rVV10 refined 13.", "r²SCAN+rVV10": {"a_b_c_A": [5.18, 5.056, 5.115], "volume_per_cation_site_A3": 33.49, "by_element": {"Mg": {"coordination": 5.4, "bond_A": 2.107, "bader_charge_e": 1.77}, "Zr": {"coordination": 6.6, "bond_A": 2.139, "bader_charge_e": 2.68}, "O": {"coordination": 3.4, "bond_A": 2.139, "bader_charge_e": -1.36}}}, "r²SCAN": {"a_b_c_A": [5.193, 5.068, 5.128]}, "PBEsol": {"a_b_c_A": [5.169, 5.047, 5.104]}, "LDA": {"a_b_c_A": [5.12, 5.012, 5.064]}, "gap_eV": {"r²SCAN+rVV10": 4.17, "r²SCAN": 4.19, "PBEsol": 3.68, "LDA": 3.66, "HSE06": 5.29}, "last_filled_and_first_empty_levels'_shifts_from_the_polar_phase_eV": {"HSE06": [-0.16, 0.03]}, "lowest_sites_found": [{"what": "anion vacancy", "bonded_sites": ["Mg", "Zr", "Zr"], "nearest_dopant_A": 2.1, "nearest_vacancy_A": 4.7}, {"what": "anion vacancy", "bonded_sites": ["Zr", "Zr", "Zr"], "nearest_dopant_A": 3.4, "nearest_vacancy_A": 5.2}, {"what": "anion vacancy", "bonded_sites": ["Mg", "Zr", "Zr"], "nearest_dopant_A": 2.0, "nearest_vacancy_A": 4.7}]}, "tetragonal (P4₂/nmc)": {"search": "PET-MAD relaxed 219 starts, of which 216 kept this phase, and r²SCAN+rVV10 refined 18.", "r²SCAN+rVV10": {"a_b_c_A": [5.07, 5.132, 5.073], "volume_per_cation_site_A3": 33.0, "by_element": {"Mg": {"coordination": 5.4, "bond_A": 2.117, "bader_charge_e": 1.77}, "Zr": {"coordination": 6.8, "bond_A": 2.154, "bader_charge_e": 2.69}, "O": {"coordination": 3.5, "bond_A": 2.152, "bader_charge_e": -1.37}}, "rms_shift_from_the_pure_phase_A": 0.2, "share_of_Hf_and_Zr_with_eight_bonds_of_those_that_vacancies_allow": 0.99}, "r²SCAN": {"a_b_c_A": [5.082, 5.153, 5.086]}, "PBEsol": {"a_b_c_A": [5.06, 5.115, 5.063]}, "LDA": {"a_b_c_A": [5.02, 5.06, 5.022]}, "gap_eV": {"r²SCAN+rVV10": 4.48, "r²SCAN": 4.52, "PBEsol": 3.94, "LDA": 3.9, "HSE06": 5.62}, "last_filled_and_first_empty_levels'_shifts_from_the_polar_phase_eV": {"HSE06": [-0.23, 0.28]}, "lowest_sites_found": [{"what": "anion vacancy", "bonded_sites": ["Mg", "Zr", "Zr", "Zr"], "nearest_dopant_A": 2.1, "nearest_vacancy_A": 3.3}, {"what": "anion vacancy", "bonded_sites": ["Mg", "Zr", "Zr", "Zr"], "nearest_dopant_A": 2.1, "nearest_vacancy_A": 3.2}, {"what": "anion vacancy", "bonded_sites": ["Mg", "Mg", "Zr", "Zr"], "nearest_dopant_A": 2.1, "nearest_vacancy_A": 3.2}]}, "non-polar orthorhombic (Pbcn)": {"search": "PET-MAD relaxed 507 starts, of which 0 kept this phase, and r²SCAN+rVV10 refined 2.", "not_found": "In r²SCAN+rVV10 it relaxed to a structure nearer to the tetragonal phase. It ended 0.36 Å rms from the pure tetragonal phase, with 3 atoms over 0.7 Å from its sites, and 18% of the way to the antipolar phase. That end lies at -16.1 meV per formula unit from the polar phase."}}, "r²SCAN+rVV10_structure_of_the_polar_phase": {"cell_A": [[10.418, 0.0, 0.0], [0.0, 10.16, 0.0], [0.0, 0.0, 10.167]], "fractional_positions": {"Mg": "0.0188 0.0392 0.9879; 0.2271 0.4910 0.2515; 0.5274 0.4953 0.5188", "Zr": "0.0137 0.0108 0.4853; 0.9899 0.2434 0.2432; 0.9854 0.2396 0.7453; 0.0161 0.5139 0.0024; 0.0197 0.4981 0.4975; 0.9810 0.7266 0.2625; 0.9950 0.7343 0.7365; 0.2519 0.0180 0.2480; 0.2326 0.0140 0.7546; 0.2668 0.2467 0.0049; 0.2696 0.2469 0.5007; 0.2394 0.5037 0.7463; 0.2574 0.7471 0.9930; 0.2383 0.7661 0.5137; 0.5163 0.0064 0.9950; 0.5174 0.0036 0.4977; 0.4854 0.2506 0.2591; 0.4863 0.2401 0.7494; 0.5073 0.5078 0.0039; 0.4879 0.7455 0.2487; 0.4841 0.7314 0.7399; 0.7449 0.0078 0.2390; 0.7394 0.0090 0.7456; 0.7685 0.2410 0.9997; 0.7642 0.2398 0.4949; 0.7274 0.5003 0.2563; 0.7373 0.5029 0.7593; 0.7494 0.7399 0.0143; 0.7539 0.7394 0.5049", "O": "0.1389 0.1203 0.1226; 0.1220 0.1448 0.3724; 0.1318 0.1317 0.6218; 0.1232 0.1574 0.8701; 0.0676 0.4101 0.1701; 0.1847 0.4067 0.4321; 0.0717 0.4031 0.6752; 0.1860 0.4142 0.9329; 0.1117 0.6791 0.1148; 0.1247 0.6355 0.3751; 0.1328 0.6338 0.6241; 0.1161 0.6360 0.8668; 0.1495 0.8920 0.3698; 0.0944 0.8815 0.6265; 0.1363 0.8940 0.9034; 0.4002 0.1074 0.1280; 0.3696 0.1018 0.3812; 0.3864 0.0998 0.6281; 0.3644 0.1029 0.8799; 0.3152 0.3302 0.1839; 0.4339 0.3391 0.4340; 0.3163 0.3326 0.6845; 0.4342 0.3386 0.9300; 0.3768 0.6100 0.1443; 0.3781 0.6095 0.6069; 0.3640 0.6068 0.8749; 0.3174 0.8572 0.1534; 0.4056 0.8349 0.4147; 0.3240 0.8466 0.6784; 0.4267 0.8457 0.9153; 0.6430 0.1350 0.1219; 0.6196 0.1325 0.3718; 0.6329 0.1375 0.6207; 0.6175 0.1403 0.8728; 0.5665 0.4058 0.1746; 0.6822 0.4002 0.4264; 0.5715 0.4066 0.6957; 0.6844 0.4151 0.9394; 0.6290 0.6374 0.1308; 0.5978 0.6364 0.3786; 0.6410 0.6364 0.6349; 0.6094 0.6430 0.8818; 0.5883 0.8885 0.1552; 0.6686 0.8924 0.4057; 0.5808 0.8927 0.6598; 0.6946 0.9055 0.9188; 0.8927 0.1131 0.1187; 0.8682 0.1036 0.3678; 0.8859 0.1020 0.6188; 0.8688 0.1083 0.8692; 0.8164 0.3373 0.1805; 0.9349 0.3351 0.4247; 0.8164 0.3384 0.6733; 0.9265 0.3570 0.9155; 0.8731 0.5998 0.1345; 0.8626 0.6050 0.3822; 0.8886 0.6013 0.6311; 0.8701 0.6461 0.8842; 0.8578 0.8554 0.1508; 0.9150 0.8432 0.4210; 0.8351 0.8459 0.6798"}}, "notes_on_the_results": {"doubts": ["Of two searches for the stress-free polar phase, before any neutral vacancy was added, the less distorted cell was kept, which lay 22% of the way to another phase or variant. The other, at 36%, was 7 meV per formula unit lower in r²SCAN+rVV10."]}, "run_times": ["one phase's search with PET-MAD, and its r²SCAN+rVV10 relaxations in our DFT code, 15 runs (93 atoms): 1,091 to 4,027 s each on 4 vCPUs (AMD EPYC).", "one phase's search with PET-MAD, and its r²SCAN+rVV10 relaxations in our DFT code, 5 runs (93 atoms): 2,683 to 6,805 s each on 8 vCPUs (AMD EPYC).", "tighter r²SCAN+rVV10 relaxations of the phases in our DFT code, 12 runs (93 atoms): 53 to 770 s each on 8 vCPUs (AMD EPYC, Intel Xeon).", "r²SCAN+rVV10 single points in our DFT code, with a search for lower electronic states and Bader charges (93 atoms): 610 s on 16 vCPUs (AMD EPYC).", "the phases, bands and saddle relaxed again in r²SCAN, in our DFT code, with steps from PET-MAD (93 atoms): 971 s on 8 vCPUs (AMD EPYC).", "tighter r²SCAN relaxations of the phases in our DFT code (93 atoms): 654 s on 8 vCPUs (Intel Xeon).", "r²SCAN single points in our DFT code, with a search for lower electronic states (93 atoms): 211 s on 16 vCPUs (AMD EPYC).", "the phases, bands and saddle relaxed again in PBEsol, in our DFT code, with steps from PET-MAD (93 atoms): 683 s on 8 vCPUs (AMD EPYC).", "tighter PBEsol relaxations of the phases in our DFT code (93 atoms): 353 s on 8 vCPUs (Intel Xeon).", "PBEsol single points in our DFT code, with a search for lower electronic states (93 atoms): 67 s on 16 vCPUs (AMD EPYC).", "the phases, bands and saddle relaxed again in LDA, in our DFT code, with steps from PET-MAD (93 atoms): 837 s on 8 vCPUs (AMD EPYC).", "tighter LDA relaxations of the phases in our DFT code (93 atoms): 278 s on 8 vCPUs (Intel Xeon).", "LDA single points in our DFT code, with a search for lower electronic states (93 atoms): 53 s on 16 vCPUs (AMD EPYC).", "HSE06 single points in our DFT code, with a search for lower electronic states (93 atoms): 45 s on one H200.", "r²SCAN+rVV10 single points in our DFT code, with a search for lower electronic states, 2 runs (93 atoms): 117 to 120 s each on 8 vCPUs (AMD EPYC)."]}